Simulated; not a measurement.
{"formula": "NiSi3P4", "space_group": "I-42m", "property": "band gap under pressure", "method": {"name": "r²SCAN, from cells of slightly less and more volume with the shape and atoms relaxed, at 0 K", "program": "dft", "known_error": "In our tests of r²SCAN on nine mostly stiff crystals without moments, the gap's dE/d ln V was on average 1.0 eV from the measured one and its dE/dP 7 meV per GPa, though a soft crystal's error per GPa can be many times that."}, "caution": "Some of these results are doubtful; see the notes after them.", "structure": {"cell": {"a": 5.17, "c": 10.368}, "sites": [["Ni", "2a", 0, 0, 0], ["Si", "2b", 0, 0, 0.5], ["Si", "4d", 0, 0.5, 0.25], ["P", "8i", 0.2412, 0.2412, 0.1186]], "relaxed_in": "r²SCAN", "starting_structure": "a measured one from the Crystallography Open Database"}, "values": {"gap_slope_with_pressure_meV_per_GPa": -3.1, "gap_slope_with_log_volume_eV": 0.36, "least_direct_gap_slope_with_log_volume_eV": -0.65, "hydrostatic_bulk_modulus_GPa": 116}, "ground_state": {"method": "r²SCAN", "program": "dft", "energy_above_hull_meV_per_atom": 0, "band_gap_eV": 0.44, "magnetic_order": "none"}, "notes_on_the_results": {"notes": ["With 2% less and more volume (steps of 0.02 in ln V), and the shape and atoms relaxed, the pressure changes by +2.43 and −2.21 GPa, which is a bulk modulus of 116 GPa. Each 1% of volume changes a by 0.34% and c by 0.32%.", "The r²SCAN gap changes by −8 meV when squeezed and by +7 meV when stretched, so dE/d ln V is 0.36 eV and dE/dP is −3.1 meV per GPa.", "The least direct gap changes by +13 meV when squeezed and by −13 meV when stretched, so its dE/d ln V is −0.65 eV and its dE/dP is 5.6 meV per GPa.", "A slope of under 1 eV in the volume is within the method's error, so even its sign is unsure.", "The remaining notes are on the crystal's structure and ground state.", "In r²SCAN, a gap as narrow as this crystal's is often half the real one, or less."]}, "run_times": {"this_property": ["r²SCAN relaxation in a fixed cell, 5 runs (8 atoms, 245 k-points): from 13 s (2 steps) to 32 s (3 steps) on 4 vCPUs (Intel Xeon), summing to 1.9 min.", "r²SCAN single point with band energies, 3 runs (8 atoms): from 8 s (200 k-points, bands at 22 k-points) to 12 s (147 k-points, bands at 41 k-points) on 4 vCPUs (Intel Xeon), summing to 28 s.", "Together these used 9.6 vCPU-minutes."]}}